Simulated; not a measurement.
{"formula": "Ru2O5", "space_group": "C2/m", "property": "lattice thermal conductivity", "of": {"temperature_K": 300}, "method": {"name": "the phonons' Boltzmann equation with three-phonon, four-phonon and isotope scattering but none by spins, and wave-like tunnelling between branches, on forces from r²SCAN", "program": "The DFT code, phono3py 4.13 and FourPhonon 1.3, with our own scripts for the force constants", "known_error": "In our test of r²SCAN near 300 K on 44 crystals that are bonded in three dimensions, it lay typically 13% above single crystals' measured values and 50% above polycrystals', and one in ten was off by a factor of 2. None of those was a metal or a magnet, or held hydrogen."}, "notes": ["The conductivity is a mean over directions, for the perfect lattice as it is at 0 K, whether or not that survives to this temperature.", "The force constants were fitted to the forces in 206 randomly displaced supercells, with Born charges found by perturbation theory with PBEsol+U, on the crystal as relaxed in that, with a U of 3.5 eV on Ru.", "The forces are those of the antiferromagnetic state that was calculated, at 0 K. Heat that the spins carry is left out, and so is their scattering of phonons. That scattering would lower the lattice's part, above all where the spins are disordered. In our test at 300 K, MnF₂, MnO and MnTe, and NiO and Fe₂O₃ with a U, came out at 0.7 to 1.4 times their measured conductivities, but Cr₂O₃ at 3.4 times.", "The strongest bonds set the cubic forces' share, which says little of a loosely held atom.", "The carriers' medians are weighted by the heat that each mode carries, and that of the free path needn't be the product of the other two. These medians follow whichever modes still carry the heat, so more scattering can raise them.", "Branches are counted from the lowest at each wavevector.", "The phonons' mesh has 1,890 wavevectors, and a listed mode's share of the heat is that of all its equivalent wavevectors together. The modes nearest Γ also stand for the longer waves that the mesh misses, so their shares, and those of the lowest frequencies, depend on the mesh.", "Tunnelling between branches is in the conductivity, and is left out of the shares of the heat and of the medians.", "The grains' walls are taken to scatter every phonon. The values by axis within one grain include tunnelling.", "An element's sites are numbered in the order in which the structure lists them.", "The heat capacity and the diffusivity too are the vibrations' alone.", "Wavevectors q are in the reciprocal axes of the conventional cell.", "The remaining notes are on the crystal's structure and ground state.", "r²SCAN can choose the wrong magnetic order, or give one to a crystal that really has none."], "caution": "The crystal's structure or ground state is in some doubt; see the notes after the results.", "values": {"conductivity_W_per_m_K": 32, "conductivity_by_axis_W_per_m_K": {"a": 27, "b": 37, "c": 36}, "principal_conductivities_W_per_m_K": [22, 36, 37], "isotopically_pure_conductivity_W_per_m_K": 32, "conductivity_in_100_nm_grains_W_per_m_K": 15, "conductivity_by_axis_within_one_100_nm_grain_W_per_m_K": {"a": 11, "b": 20, "c": 17}, "frequency_below_which_heat_is_carried_in_100_nm_grains_cm-1": {"50%": 106, "90%": 255}, "percent_of_heat_by_the_lowest_three_branches_in_100_nm_grains": 73, "lattice_thermal_diffusivity_mm2_per_s": 13, "isochoric_heat_capacity_MJ_per_m3_K": 2.43, "heat_carriers": {"median_free_path_nm": 100, "median_speed_km_per_s": 3.1, "median_lifetime_ps": 25, "percent_of_heat_capacity_that_carries_half_the_heat": 1.6}, "frequency_below_which_heat_is_carried_cm-1": {"50%": 72, "90%": 200}, "percent_of_heat_by_frequency_cm-1": {"0 to 50": 30, "50 to 100": 37, "100 to 150": 16, "150 to 200": 7, "200 to 250": 4, "250 to 300": 2, "over 300": 4}, "percent_of_heat_by_branch": {"1": 34, "2": 31, "3": 21, "4": 5, "5": 3, "6": 1, "7 to 21": 5}, "modes_that_carry_the_most_heat": [{"branch": 1, "at": "q = (1/7, 0, 0)", "equivalent_wavevectors": 2, "frequency_cm-1": 18, "speed_km_per_s": 3.1, "lifetime_ps": 860, "percent_of_heat": 2.5}, {"branch": 2, "at": "q = (0, 1/15, 0)", "equivalent_wavevectors": 2, "frequency_cm-1": 18, "speed_km_per_s": 3.1, "lifetime_ps": 690, "percent_of_heat": 1.8}, {"branch": 1, "at": "q = (1/7, 1/15, 0)", "equivalent_wavevectors": 4, "frequency_cm-1": 24, "speed_km_per_s": 3.1, "lifetime_ps": 360, "percent_of_heat": 1.7}, {"branch": 1, "at": "q = (1/7, 0, −1/9)", "equivalent_wavevectors": 2, "frequency_cm-1": 17, "speed_km_per_s": 2.7, "lifetime_ps": 800, "percent_of_heat": 1.7}, {"branch": 3, "at": "q = (1/7, 0, 0)", "equivalent_wavevectors": 2, "frequency_cm-1": 29, "speed_km_per_s": 4.9, "lifetime_ps": 220, "percent_of_heat": 1.7}, {"branch": 1, "at": "q = (0, 1/15, 0)", "equivalent_wavevectors": 2, "frequency_cm-1": 16, "speed_km_per_s": 2.7, "lifetime_ps": 780, "percent_of_heat": 1.6}, {"branch": 2, "at": "q = (1/7, 0, 0)", "equivalent_wavevectors": 2, "frequency_cm-1": 19, "speed_km_per_s": 2.9, "lifetime_ps": 530, "percent_of_heat": 1.4}, {"branch": 1, "at": "q = (1/7, 1/15, −1/9)", "equivalent_wavevectors": 4, "frequency_cm-1": 24, "speed_km_per_s": 2.8, "lifetime_ps": 350, "percent_of_heat": 1.4}], "heat_capacity_weighted_anharmonic_linewidth_percent_of_frequency": 0.86, "cubic_forces_at_classical_thermal_displacements_percent_of_harmonic": 15, "four_phonon_percent_of_heat_carrying_phonons_scattering": 5, "tunnelling_percent_of_conductivity": 1}, "structure": {"cell": {"a": 9.386, "b": 3.858, "c": 6.118, "beta": 128.14}, "sites": [["Ru", "4i", 0.087, 0, 0.8009], ["O", "2a", 0, 0, 0], ["O", "4i", 0.141, 0, 0.5435], ["O", "4i", 0.3558, 0, 0.1358]], "relaxed_in": "r²SCAN", "starting_structure": "a calculated one from the Open Quantum Materials Database"}, "ground_state": {"method": "r²SCAN", "program": "dft", "energy_above_hull_meV_per_atom": 91, "magnetic_order": "antiferromagnetic"}, "notes_on_the_results": {"notes": ["The direction of the lowest principal value lies along the normal to b and c.", "The conductivity would be 5% higher without four-phonon scattering, and 1% lower in the relaxation-time approximation.", "Our own correction for the longest sound waves, which phono3py's mesh samples poorly, gives 11% of the conductivity.", "By the fitted force constants, the lowest optical mode at Γ is 148 cm⁻¹, moving the atoms mostly along b, with 98% of its kinetic energy on Ru; and the lowest mode of the waves that double the cell, at q = (0, 0, 1/2), is 47 cm⁻¹, moving the atoms mostly along a, with 65% of its kinetic energy on Ru and 35% on O (17% on O3 and 14% on O1). A mode can be low because its atoms are heavy, so these shares needn't show which atom is held most loosely.", "A separate calculation of its harmonic spectrum, by frozen waves, found no imaginary mode at its own wavevectors.", "The remaining notes are on the crystal's structure and ground state.", "The crystal's relaxation began in space group P-1 with 7 atoms in the primitive cell, and ended within 0.03 Å of the higher symmetry of space group C2/m.", "The crystal lies 91 meV per atom above another structure of this formula, one from Alexandria in space group C2/c.", "Without a U, the gap in r²SCAN of a compound with moments on an open d shell can be several times too narrow.", "The ground state leaves out spin–orbit coupling, which is strong on Ru, and can change or remove the moments, and with them the order and any gap."]}, "run_times": {"this_property": ["Drawing of randomly displaced supercells: 1 s on 4 vCPUs (Intel Xeon).", "r²SCAN single point, 210 runs (spin-polarised): from 14 s (21 atoms, 4×4×4 k-mesh) to 77 s (35 atoms, 63 k-points) on 16 vCPUs, summing to 1.8 h.", "PBEsol+U single point, 3 runs (7 atoms, spin-polarised): from 7 s (96 k-points) to 20 s (480 k-points) on 4 vCPUs (AMD EPYC), summing to 45 s.", "PBEsol+U relaxation (7 atoms, 240 k-points, spin-polarised, 6 steps): 10 s on 16 vCPUs (AMD EPYC).", "PBEsol+U single point with band energies (7 atoms, 400 k-points, bands at 388 k-points, spin-polarised): 18 s on 16 vCPUs (AMD EPYC).", "PBEsol+U single point with band energies, 2 runs (7 atoms, 400 k-points, spin-polarised): 20 s (bands at 30 k-points) and 24 s (bands at 45 k-points) on 4 vCPUs (AMD EPYC).", "PBEsol+U DFPT permittivity and Born charges with their ground state (7 atoms, 240 k-points, further k-points of its own for the field's response, spin-polarised): 47 s on 16 vCPUs (AMD EPYC).", "phono3py and FourPhonon, phonon Boltzmann transport with three-phonon scattering and randomly sampled four-phonon processes, after a fit of force constants to given forces (7 atoms, 1,890 three-phonon q-points): 9.1 min on 16 vCPUs (AMD EPYC).", "Together these used 32 vCPU-hours."]}}